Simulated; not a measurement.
{"formula": "Y2Si", "space_group": "C2/m", "property": "plasma frequency and Fermi velocity", "method": {"name": "r²SCAN", "program": "The DFT code and BoltzTraP2 26.3.1", "known_error": "In our tests on 28 metals, its plasma frequencies missed the measured ones by 13% in the median and were mostly too high, most of all in the magnets Fe and FeSn, at 1.7 and 2.6 times the measured."}, "notes": ["BoltzTraP2 interpolated the bands from 947 irreducible k-points. The sums over the Fermi surface are at 300 K, without spin–orbit coupling. The plasma frequency is Drude's, unscreened. All electrons are taken to have one mean free path λ, which isn't calculated. Correlations that make electrons heavier are left out.", "These are the figures of the magnetic order that is given, and can change much with that order."], "caution": "The crystal's structure or ground state is in some doubt; see the notes after the results.", "values": {"plasma_frequency_eV": 1.01, "rms_fermi_velocity_1e5_m_per_s": 1.87, "resistivity_times_mean_free_path_1e-16_ohm_m2": 102, "lowest_plasma_frequency_eV": 0.95, "highest_plasma_frequency_eV": 1.08, "resistivity_times_mean_free_path_along_best_axis_1e-16_ohm_m2": 89.3, "resistivity_times_mean_free_path_along_worst_axis_1e-16_ohm_m2": 110}, "structure": {"cell": {"a": 11.248, "b": 4.177, "c": 8.12, "beta": 125.82}, "sites": [["Y", "4i", 0.0803, 0, 0.3566], ["Y", "4i", 0.3256, 0, 0.9255], ["Si", "4i", 0.3746, 0, 0.3444]], "relaxed_in": "r²SCAN", "starting_structure": "a calculated one from the Alexandria database"}, "ground_state": {"method": "r²SCAN", "program": "dft", "energy_above_hull_meV_per_atom": 100, "magnetic_order": "antiferromagnetic"}, "notes_on_the_results": {"notes": ["The plasma frequency is 1.08 eV at 18° from [101], 0.99 along b and 0.95 at 5° from [10−1], with a root mean square of 1.01. On their own k-mesh, these sums have 0.29 states per eV and atom at the Fermi level.", "The resistivity times λ is 89.3 × 10⁻¹⁶ Ω m² at 10° from the normal to the ab plane and 110 across that direction, with a harmonic mean of 102.", "The remaining notes are on the crystal's structure and ground state.", "Only some starts reach its moments, and DFT often gives such a metal moments that the real one lacks, so this one's may not be real."]}, "run_times": {"this_property": ["r²SCAN single point with band energies, 5 runs (6 atoms, 576 k-points, spin-polarised): from 34 s (bands at 128 k-points) to 52 s (bands at 947 k-points) on 16 vCPUs (AMD EPYC), summing to 3.4 min.", "BoltzTraP2, band interpolation and Boltzmann transport, 3 runs (6 atoms, 8 bands): from 5 s (128 irreducible k-points) to 9 s (947 irreducible k-points) on 4 vCPUs (AMD EPYC), summing to 19 s.", "Together these used 55 vCPU-minutes."]}}